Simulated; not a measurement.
{"formula": "BaAg2CuF6", "space_group": "P2_1/c", "property": "orbital make-up of the electronic states", "method": {"name": "r²SCAN+U (U = 3 eV on Cu), with Löwdin's projections of the states", "program": "our DFT code", "known_error": "In our tests on eleven compounds of Cr to Ni, VASP's U, which acts on other orbitals than our DFT code's, gave the d states 1 to 9 points more of the valence edge, in one made the lowest empty state another band's, and moved the d states' centre up by up to 0.4 eV and the anion's p down by up to 0.6 in the five where those were compared, while another choice of orbitals often changes a share by 10 to 60% of itself."}, "notes": ["Our DFT code projects the states on free atoms' orbitals, made orthogonal by Löwdin's method, and our own script averages over energy, so counts and shares are approximate.", "A shell's centre is the mean energy of the middle 80% of its filled states, over all its element's atoms, and its marks are the means around their 10% and 90% points. Its count includes its share of the bonds, so a formally empty shell has one too.", "What a shell has below the lowest energy that is counted, as in the 2s bands of N, O and F, is left out, so its count can be short.", "Energies are from the valence-band top, and states are counted down to −12 eV, or −17 for Ba 5p. A shell may have gaps between its marks, so its centre is a mean and needn't be a level. Weight in a distant band can pull a mark far out, and the centre too.", "The U lowers the filled states of the shell that it acts on and raises the empty ones, so these figures depend on its size.", "The shares of the highest filled and the lowest empty state are means over any states that are degenerate with them. Those within 0.3 eV can differ, since a flatter band nearby can outweigh that state.", "The rest of the states lies in shells that aren't named, such as most elements' outer s, or in no orbital, as between the atoms. Most metals' empty p shells aren't projected on, so their neighbours' counts and shares take in part of that weight.", "The empty d shell of Ba is projected on for the shares, and not for the counts.", "The d shell of Ba is wide enough to take in part of the neighbours' states, so its weight in the filled states can be too high.", "These states are calculated without spin–orbit coupling, which would split Ba 5p.", "The remaining notes are on the crystal's structure and ground state.", "In our tests on five chlorides and bromides, the gap in r²SCAN with a U was up to 1.5 eV too narrow. We have tested no fluoride, whose gap may be several eV too narrow.", "r²SCAN+U can choose the wrong magnetic order, or give one to a crystal that really has none.", "Where Cu is beyond divalent, the gap and the moments can be false: r²SCAN with a U gave both to LaCuO₃, whose films are paramagnetic metals (Wang et al., arXiv:2504.07369, 2025)."], "caution": "The crystal's structure or ground state is in some doubt; see the notes after the results.", "structure": {"cell": {"a": 5.97, "b": 5.945, "c": 10.017, "beta": 118.96}, "sites": [["Ag", "4e", 0.2853, 0.0502, 0.7622], ["Ba", "2a", 0, 0, 0], ["Cu", "2d", 0.5, 0, 0.5], ["F", "4e", 0.1147, 0.1026, 0.2797], ["F", "4e", 0.3293, 0.6826, 0.0785], ["F", "4e", 0.4235, 0.2377, 0.0859]], "relaxed_in": "r²SCAN+U (U = 3 eV on Cu)", "starting_structure": "a calculated one from the Alexandria database"}, "values": {"filled_shells": {"Ag 4d": {"electrons_per_atom": 9.9, "centre_eV": -1.18, "lower_mark_eV": -3.1, "upper_mark_eV": -0.4}, "Ba 5p": {"electrons_per_atom": 5.9, "centre_eV": -11.06, "lower_mark_eV": -11.1, "upper_mark_eV": -9.6}, "Cu 3d": {"electrons_per_atom": 9.1, "centre_eV": -3.76, "lower_mark_eV": -6.1, "upper_mark_eV": -1.9}, "F 2p": {"electrons_per_atom": 5.8, "centre_eV": -3.8, "lower_mark_eV": -5.4, "upper_mark_eV": -1.8}}, "shares_within_0.3_eV_of_the_valence_band_top_percent": {"Ag 4d": 71, "F 2p": 27, "Cu 3d": 1, "the rest": 1}, "shares_within_0.3_eV_of_the_conduction_band_bottom_percent": {"Cu 3d": 77, "F 2p": 18, "Ba 5d": 1, "Ag 4d": 1, "the rest": 4}, "shares_of_the_highest_filled_state_percent": {"Ag 4d": 68, "F 2p": 31, "Cu 3d": 1, "the rest": 1}, "shares_of_the_lowest_empty_state_percent": {"Cu 3d": 77, "F 2p": 16, "Ba 5d": 2, "Ag 4d": 1, "the rest": 4}, "other_spins_edge_below_the_valence_band_top_eV": 0.03, "other_spins_edge_above_the_conduction_band_bottom_eV": 0.28, "top_and_bottom_have_opposite_spins": true}, "ground_state": {"method": "r²SCAN+U", "program": "our DFT code", "energy_above_hull_meV_per_atom": 79, "magnetic_order": "ferromagnetic", "kind_of_order_is_decided_in_this_method": false}, "notes_on_the_results": {"notes": ["The highest energy at which Ba 5p holds most of the states is −10.92 eV, and the next band begins 3.85 eV above that.", "The remaining notes are on the crystal's structure and ground state.", "The magnetic order is undecided, since the lowest states are too close to rank with confidence.", "The electrons with a U may settle in several states, and this is the lowest that a search found in this cell."]}, "run_times": {"this_property": ["Our DFT code, r²SCAN+U single point with density of states, 2 runs (20 atoms, 75 k-points, 700-point k-mesh for the density of states, spin-polarised): 89 s to 2.2 min each on 16 vCPUs (AMD EPYC).", "Of these, the runs added for the analysis of the shells (methods run: r²SCAN+U) used 35 vCPU-minutes.", "Of these, the runs added for the analysis of the band edges (methods run: r²SCAN+U) used 24 vCPU-minutes.", "A calculation may also rest on runs that weren't added for it."]}}